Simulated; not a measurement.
{"formula": "LaPt4Ga", "space_group": "Cmmm", "property": "optical response and colour of a metal", "method": {"name": "r²SCAN", "program": "dft", "known_error": "In our tests on 21 metals, its reflectance near 633 nm missed the measured one by 4 percentage points in the median, but by 19 to 28 in copper, TiN and AuAl₂, and in an earlier test by 38 in VN."}, "notes": ["The spectrum is that of independent particles, without local fields or spin–orbit coupling. The free electrons' damping isn't calculated, but taken as 0.1 eV. The transitions between bands are smeared by 0.1 eV, and their lifetimes, which would smooth peaks and dips, are left out.", "A reflectance is a flat surface's at normal incidence, and the colour is that of its mirror reflection in daylight. They and ε are means over polarisations. The film is free-standing and has that mean ε, and the sunlight is AM1.5G. The sphere is far smaller than the wavelength, and a value for a range is a mean over photon energy.", "r²SCAN misplaces the f levels of La, so the transitions from or to them are unreliable.", "The lowest plasmon is taken as the first energy at which ε₁ rises through zero with an ε₂ under 2, or under 5 if that zero is sharp. The strongest peak of energy loss can lie far higher. Over 8 eV ε₁ often grazes zero, so the plasmon can be many eV wide, and another zero could have counted. Its energy hasn't been tested against measurement."], "structure": {"cell": {"a": 5.619, "b": 8.907, "c": 4.408}, "sites": [["La", "2a", 0, 0, 0], ["Pt", "4f", 0.25, 0.25, 0.5], ["Pt", "4i", 0, 0.3377, 0], ["Ga", "2c", 0.5, 0, 0.5]], "relaxed_in": "r²SCAN", "starting_structure": "a guess, made by putting other elements into another crystal's structure, and relaxing or resizing it with learned potentials"}, "values": {"unscreened_plasma_energy_of_free_electrons_eV": 4.34, "least_unscreened_plasma_energy_over_polarisations_eV": 4.13, "polarisation_of_plasmon_and_onset": "along b", "lowest_plasmon_eV": 12.68, "interband_onset_eV": null, "reflectance_percent": {"450 nm": 55, "550 nm": 58, "633 nm": 59, "650 nm": 59}, "permittivity_at_633_nm": {"ε1": -4.6, "ε2": 21}, "interband_ε2": {"0.5 eV": 81, "0.75 eV": 59, "1 eV": 44, "1.25 eV": 34, "1.5 eV": 25, "2 eV": 21, "3 eV": 11, "5 eV": 7.3}, "plasmonic_quality_−ε1/ε2_at_633_nm": 0.22, "colour_CIELAB": {"L*": 81, "a*": -1, "b*": 3, "C*": 3}, "sunlight_absorbed_by_an_opaque_piece_percent": 37, "daylight_through_a_10_nm_film_percent": 23, "width_of_hyperbolic_range_eV": 0.0, "absorption_of_a_small_sphere_in_water_um2_per_um3": {"400 to 700 nm": 17, "700 to 1350 nm": 4.8}, "mean_interband_ε2_from_800_to_2500_nm": 47}, "ground_state": {"method": "r²SCAN", "program": "dft", "energy_above_hull_meV_per_atom": 0, "magnetic_order": "none"}, "notes_on_the_results": {"notes": ["The free electrons' plasma energy is 4.34 eV (4.1 along a, 4.7 along b and 4.2 along c). The plasmon is given for light polarised along b, where the crystal conducts best. That polarisation's ε₁ first rises through zero at 1.83 eV, but with an ε₂ of 16 that is too damped to count as a plasmon. The lowest zero that is sharp, or has little loss, is the plasmon at 12.68 eV.", "For light polarised along b, the ε₂ of the transitions between bands is already over 1 at 0.3 eV, the lowest energy that is looked at, so no onset is given. A clear window, in which it stays under 1 just above the plasmon, is looked for only where the plasmon lies under 5 eV.", "At 633 nm, by axis, ε is −2.3 + 28i along a, 0.91 + 16i along b and −13 + 19i along c. Depending on the polarisation, it reflects 61% along a, 49% along b and 68% along c, a contrast of 19 points.", "The absorption of a small sphere of it in water has no strong, clear peak between 0.5 and 5 eV, but rises to 63 μm² per μm³ by 5 eV. The sphere's plasmon needs ε₁ near −3.5 and a small ε₂.", "From 5.80 eV to 8 eV, the highest that is looked at, ε₁ is negative for one polarisation and positive for another, and that is the widest of several such stretches. But to count as hyperbolic it has to be larger in size than ε₂ in both, and no such range is 0.05 eV wide. Within that stretch it comes nearest at 7.92 eV, where ε is 1.2 + 4.9i along a, −1.3 + 5.1i along b and −0.35 + 4.8i along c."]}, "run_times": {"this_property": ["r²SCAN single point with independent-particle optics (6 atoms, 576 k-points, 144-point k-mesh for the optics, 114 bands, k·p interpolation between the k-points): 77 s on 4 vCPUs (AMD EPYC)."]}}